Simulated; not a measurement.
{"formula": "BaAu2SiSeS3", "space_group": "P1", "property": "Mössbauer parameters", "of": {"nucleus": "197Au"}, "method": {"name": "r²SCAN+rVV10", "program": "dft", "known_error": "Those of linear gold(I) were 11 to 38% too small, and those of square-planar gold(III) up to 1.9 mm/s off, most of all where the measured one is near zero."}, "notes": ["Spin–orbit coupling is left out, which can move the gradients at and beside Au. In our tests it moved some heavy elements' by next to nothing, and Bi's in Bi₂Se₃ by over half."], "caution": "The crystal's structure or ground state is in some doubt; see the notes after the results.", "values": {"sites": {"Au1": {"isomer_shift_mm_per_s": null, "quadrupole_splitting_mm_per_s": -4.56, "Vzz_1e21_V_per_m2": -43.0, "asymmetry": 0.03, "Vzz_axis": "towards a neighbouring S"}, "Au2": {"isomer_shift_mm_per_s": null, "quadrupole_splitting_mm_per_s": -4.56, "Vzz_1e21_V_per_m2": -43.0, "asymmetry": 0.05, "Vzz_axis": "along its bonds to S and Se"}}}, "structure": {"cell": {"a": 6.352, "b": 6.367, "c": 6.447, "alpha": 77.94, "beta": 60.27, "gamma": 61.08}, "sites": [["Ba", "1a", 0, 0, 0], ["Au", "1a", 0.4895, 0.3261, 0.6818], ["Au", "1a", 0.5009, 0.692, 0.3294], ["Si", "1a", 0.9874, 0.5014, 0.5129], ["Se", "1a", 0.3658, 0.4876, 0.1703], ["S", "1a", 0.0194, 0.5103, 0.827], ["S", "1a", 0.6451, 0.8274, 0.5206], ["S", "1a", 0.9611, 0.1812, 0.5011]], "relaxed_in": "r²SCAN+rVV10", "starting_structure": "a calculated one from the Open Quantum Materials Database"}, "ground_state": {"method": "r²SCAN+rVV10", "program": "dft", "energy_above_hull_meV_per_atom": 68, "magnetic_order": "none"}, "notes_on_the_results": {"notes": ["The parameters are for atoms at rest. Velocities are for the γ ray of 77.3 keV. The splitting has the sign of eQVzz, for the ground level's tabulated quadrupole moment Q of +547 mb (Stone, IAEA, INDC(NDS)-0833, 2021). A site's number counts its element's sites in the structure's order.", "At Au1 the isomer shift comes out as +1.31 mm/s.", "At Au2 the isomer shift comes out as +1.56 mm/s.", "By Löwdin's projections in the DFT code, Au1's d orbitals hold 9.70 electrons, and dxy + dx²−y² − (dxz + dyz)/2 − dz² is +0.20, with z along the axis of Vzz; Au2's d orbitals hold 9.71 electrons, and dxy + dx²−y² − (dxz + dyz)/2 − dz² is +0.19, with z along the axis of Vzz. These counts move charge from anions to cations, so they compare only between sites with like neighbours, and to about 0.03 electron. A positive imbalance makes Vzz more positive, but uneven p orbitals, which aren't counted, often outweigh it.", "The isomer shift is against a source in Pt, from the density at the nucleus by a straight line that is fitted to the measured shifts of 12 sites. It misses those by nearly a fifth of their range, so the shift isn't given as a value.", "The remaining notes are on the crystal's structure and ground state.", "At its size, the gap in r²SCAN+rVV10 is typically 20 to 40% too narrow, by our tests, and can be under half the real one."]}, "run_times": {"this_property": ["r²SCAN+rVV10 single point with electric field gradients (8 atoms, 6×6×6 k-mesh): 88 s on 4 vCPUs (Intel Xeon).", "r²SCAN+rVV10 single point (8 atoms, 6×6×6 k-mesh): 25 s on 16 vCPUs (AMD EPYC).", "Together these used 13 vCPU-minutes."]}}